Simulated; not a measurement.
{"material": "amorphous SiO₂/largely crystalline HfO₂ with an oxide layer of Y, at 10.9×10¹⁴ cations/cm²", "family": "thinner and thicker dipole layers between amorphous silica and largely crystalline hafnia", "design": {"dopant": "Y", "codopant": null, "share": 50, "cations": 12}, "added_cations_1e14_per_cm2": {"Y": 10.88}, "method": "Learned potentials made this structure. NEP89 quenched the two films, and PET-MAD relaxed them, and then, with every mass set to 25 u, melted the middle of the stack at 5000 K, held it at 3200 K for 4.5 ps, cooled it to 1400 K in 9 ps and then to 100 K, and relaxed it. r²SCAN at 500 eV (PAW, Γ point, dipole correction) then relaxed it for up to 12 steps, towards 0.12 eV/Å. Atoms tagged 0 stayed where the potentials put them, and those tagged 2 moved as one body. The undoped stacks' and crystalline oxides' values were calculated beforehand in the DFT code, with the same PAW files. A threshold shift is the vacuum step of a blank, which is the same stack with a layer of HfO₂, less this stack's. The blank's layer has as many cations as this one. What HSE06 adds to the blank is taken from a blank with eight. No cell was tested for whether bonds still join the silica to the hafnia.", "check_against_measurements": "At this dose the method failed its check. With La, Al and Y, mean shifts from the blank were 0.37 V off, where predicting no shift gives 0.29, though the three came out in the measured order. From the stack with no layer, which wasn't the check's zero, they were 0.20 V off. The measured values were interpolated or scaled from other doses, and the other elements and quantities are unchecked at this one. Measured with Y alone, in other stacks: −0.14 V for 0.1 nm of its oxide, and −0.22 V for 0.7 nm (Zheng et al., IEEE Transactions on Electron Devices, 2022).", "limits": "There is no silicon channel, gate metal or fixed charge, and the layer was put at the interface by hand. The potentials have no explicit long-range electrostatics. PET-MAD's energies favour large dipoles more than r²SCAN's do, so it probably exaggerates differences between layers. The slab's free faces can set its gap. The melt's height is fixed by an assumed volume for each oxide, which the added thickness mostly repeats.", "note": "This is one small glass. Its step scatters from glass to glass by 0.6 to 1.2 V, depending on the layer, so only the mean of many is a prediction. A state's shares are as the DFT code divides it among the atoms, and another division would give other shares.", "zero_of_the_shifts": "The blank only adds HfO₂ to HfO₂, which should shift nothing, yet its vacuum step lies 0.41 ± 0.05 V from that of the stack with no layer, for an unknown cause. So the zero of these shifts is unsure by about that much, and those from the blank were mostly more negative than the measured ones.", "threshold_shift_of_all_cells_V": {"mean": -0.667, "standard_error": 0.079, "cells": 128, "mean_from_the_stack_with_no_layer": -0.257}, "r2SCAN": {"vacuum_step_hafnia_less_silica_eV": -0.33, "slab_gap_eV": 4.263, "highest_filled_state_shares": {"O": 0.96, "Si": 0.0, "Hf": 0.01, "Y": 0.03}, "lowest_empty_state_shares": {"O": 0.64, "Si": 0.1, "Hf": 0.03, "Y": 0.22}, "threshold_shift_V": -1.608, "largest_force_left_eV_per_angstrom": 0.077, "dopants": {"Y": {"effective_coordination_number": 5.09, "oxygen_bond_angstrom": 2.255, "share_of_its_oxygens_on_Si": 0.44, "share_of_its_oxygens_on_Hf": 0.41}}, "Si_O_Si_bridges": 42, "oxygens_on_one_Si": 12, "O_O_bonds": 0}, "structure_from_the_learned_potentials": {"cell_angstrom": [10.5, 10.5, 31.0], "elements": "O O Si O O O O Si O O O Si O O O Si O Si Si O O O O O O O Si O Si Si O O O Si O O Si O Si O Si O O O O Si O O Si O Si O O O O Si O O Si O O Si Si O O Si Si O Si Si O O O Hf O Hf O Hf Hf Hf Hf Hf O O O O O Hf O O O O O O O Hf O Hf O Hf O Hf O O Hf O Hf O Hf O O O Hf O O O O Hf O O O O O Hf O Hf Hf O O O Hf O Hf O O O O Hf O Hf O O O O Y O O O Y O Y Y O O O O Y O Y Y O Y O O Y O Y O Y O O Y O O", "tags": "011101100111100111110100110110010101000001100110000011000111101100001101111222121222221211121211222122211122121111222122121211211211111122222121111111111111111111111111111111", "positions_angstrom": [[8.967, 6.445, 8.51], [10.153, 9.413, 13.164], [1.47, 4.269, 14.292], [4.918, 6.768, 10.08], [9.405, 0.626, 8.396], [8.446, 5.775, 12.812], [9.491, 4.85, 10.707], [9.169, 3.607, 6.641], [5.308, 5.463, 5.682], [3.702, 5.228, 11.919], [0.404, 6.609, 12.291], [7.487, 6.972, 12.158], [3.94, 7.899, 12.156], [7.286, 8.563, 8.273], [1.901, 3.538, 7.923], [0.62, 10.458, 12.399], [8.532, 0.641, 10.893], [2.05, 4.389, 9.28], [9.614, 10.485, 9.894], [2.975, 9.449, 10.084], [4.008, 9.13, 7.762], [3.679, 4.628, 9.343], [6.119, 5.39, 8.114], [0.86, 5.498, 9.183], [0.669, 1.357, 13.109], [5.87, 2.716, 14.823], [3.455, 10.267, 8.758], [8.234, 2.807, 12.693], [3.371, 9.334, 11.641], [6.698, 5.622, 6.563], [3.082, 10.198, 5.6], [0.492, 0.107, 10.753], [2.336, 0.606, 7.934], [7.656, 1.481, 11.992], [7.866, 4.524, 6.216], [1.134, 3.218, 15.49], [9.377, 0.523, 6.769], [7.292, 7.122, 6.207], [1.704, 3.716, 6.32], [3.676, 7.601, 5.467], [1.979, 0.696, 6.339], [2.093, 9.576, 12.62], [6.033, 6.146, 12.368], [3.804, 6.419, 7.647], [4.608, 0.813, 9.28], [0.124, 7.915, 16.854], [6.325, 1.808, 11.089], [8.884, 2.026, 6.316], [8.414, 7.812, 9.184], [9.402, 3.874, 8.226], [4.685, 5.792, 8.838], [0.396, 0.261, 6.191], [1.811, 3.737, 10.753], [8.93, 2.106, 19.855], [2.661, 4.949, 5.757], [9.754, 5.168, 9.131], [0.123, 4.007, 5.958], [0.109, 4.264, 13.284], [3.018, 3.747, 11.848], [5.928, 5.248, 16.118], [7.737, 7.279, 10.589], [7.172, 8.71, 6.639], [9.945, 5.346, 12.208], [3.939, 2.508, 11.392], [8.358, 9.813, 6.27], [4.127, 9.036, 6.146], [3.829, 6.07, 6.064], [2.122, 2.226, 5.763], [4.62, 6.506, 11.65], [4.847, 1.307, 10.832], [5.762, 9.239, 5.973], [9.526, 8.883, 9.591], [3.597, 3.803, 17.848], [7.259, 3.34, 20.103], [1.818, 5.724, 14.853], [3.772, 9.465, 23.998], [0.271, 5.583, 25.478], [2.02, 1.628, 25.102], [3.713, 8.438, 20.062], [7.268, 4.221, 24.009], [5.52, 5.995, 21.48], [2.021, 6.88, 25.107], [9.011, 5.631, 23.527], [7.273, 8.028, 25.533], [9.008, 0.38, 23.515], [0.27, 8.026, 25.529], [3.766, 9.752, 21.841], [0.27, 4.217, 24.004], [7.219, 9.775, 21.81], [9.716, 7.962, 15.507], [7.185, 1.786, 21.593], [5.523, 8.35, 23.718], [3.739, 4.507, 21.833], [2.019, 5.63, 23.523], [0.305, 4.48, 21.87], [0.261, 8.567, 20.079], [7.268, 2.776, 25.531], [7.27, 9.466, 23.999], [9.017, 3.104, 23.715], [9.093, 5.939, 21.402], [9.02, 8.35, 23.715], [0.269, 9.466, 24.0], [7.265, 0.334, 25.473], [5.353, 4.887, 19.804], [7.372, 8.497, 20.158], [7.012, 8.342, 18.113], [9.016, 1.63, 25.101], [5.519, 3.104, 23.717], [2.077, 0.628, 21.351], [5.522, 5.632, 23.525], [0.312, 7.068, 21.614], [5.268, 9.966, 19.738], [0.31, 3.212, 20.104], [7.003, 1.17, 17.639], [3.772, 0.331, 25.472], [2.022, 3.101, 23.712], [0.271, 2.774, 25.524], [8.948, 0.721, 21.444], [5.518, 0.381, 23.513], [3.771, 8.025, 25.529], [7.254, 4.508, 21.77], [2.021, 8.351, 23.715], [4.052, 7.576, 18.055], [5.522, 6.88, 25.111], [5.594, 7.466, 20.092], [3.756, 3.4, 20.078], [5.518, 1.626, 25.102], [9.049, 7.383, 19.89], [0.319, 1.749, 21.51], [0.262, 0.333, 25.471], [5.452, 0.705, 21.344], [1.933, 4.627, 19.804], [1.96, 5.903, 21.392], [9.312, 0.644, 15.752], [7.355, 7.012, 21.684], [2.131, 2.06, 19.609], [7.267, 5.584, 25.489], [9.019, 6.881, 25.111], [3.767, 2.773, 25.531], [3.77, 4.217, 24.006], [2.017, 0.378, 23.519], [1.921, 7.269, 19.642], [3.77, 5.583, 25.481], [3.667, 7.043, 21.562], [5.949, 6.37, 17.976], [0.25, 9.742, 21.8], [3.749, 1.828, 21.539], [0.078, 2.788, 18.016], [5.265, 0.772, 14.298], [2.056, 9.787, 19.851], [2.25, 2.239, 17.235], [2.378, 6.253, 17.569], [7.232, 0.532, 13.239], [2.612, 3.527, 13.381], [7.285, 4.145, 18.204], [10.382, 9.059, 17.981], [9.322, 4.537, 17.419], [9.242, 4.628, 19.84], [9.686, 2.3, 14.39], [8.256, 9.472, 14.581], [6.156, 9.76, 15.412], [0.976, 7.737, 14.027], [7.422, 8.194, 13.108], [4.124, 1.167, 16.568], [6.937, 4.509, 14.297], [1.666, 7.977, 16.29], [9.084, 0.731, 17.892], [0.092, 6.382, 17.508], [5.603, 10.044, 17.473], [8.962, 9.972, 19.868], [4.479, 0.046, 11.901], [5.686, 3.003, 17.01], [8.626, 3.963, 15.484], [5.485, 2.311, 19.737]]}, "structure_after_r2SCAN": {"cell_angstrom": [10.5, 10.5, 31.0], "elements": "O O Si O O O O Si O O O Si O O O Si O Si Si O O O O O O O Si O Si Si O O O Si O O Si O Si O Si O O O O Si O O Si O Si O O O O Si O O Si O O Si Si O O Si Si O Si Si O O O Hf O Hf O Hf Hf Hf Hf Hf O O O O O Hf O O O O O O O Hf O Hf O Hf O Hf O O Hf O Hf O Hf O O O Hf O O O O Hf O O O O O Hf O Hf Hf O O O Hf O Hf O O O O Hf O Hf O O O O Y O O O Y O Y Y O O O O Y O Y Y O Y O O Y O Y O Y O O Y O O", "tags": "011101100111100111110100110110010101000001100110000011000111101100001101111222121222221211121211222122211122121111222122121211211211111122222121111111111111111111111111111111", "positions_angstrom": [[8.967, 6.445, 8.51], [10.077, 9.571, 13.038], [1.393, 4.381, 14.215], [4.876, 6.804, 10.057], [9.405, 0.626, 8.396], [8.401, 5.88, 12.759], [9.442, 4.853, 10.682], [9.169, 3.607, 6.641], [5.308, 5.463, 5.682], [3.622, 5.299, 11.875], [0.341, 6.707, 12.142], [7.416, 7.026, 12.084], [3.904, 7.959, 12.138], [7.286, 8.563, 8.273], [1.901, 3.538, 7.923], [0.608, 10.583, 12.329], [8.504, 0.624, 10.864], [2.05, 4.388, 9.275], [9.604, 10.489, 9.881], [2.943, 9.445, 10.06], [4.008, 9.13, 7.762], [3.684, 4.621, 9.336], [6.119, 5.39, 8.114], [0.86, 5.498, 9.183], [0.706, 1.48, 13.031], [5.672, 2.798, 14.585], [3.455, 10.267, 8.758], [8.212, 2.869, 12.509], [3.336, 9.385, 11.614], [6.698, 5.622, 6.563], [3.082, 10.198, 5.6], [0.5, 0.199, 10.682], [2.336, 0.606, 7.934], [7.594, 1.544, 11.861], [7.866, 4.524, 6.216], [0.968, 3.335, 15.369], [9.377, 0.523, 6.769], [7.292, 7.122, 6.207], [1.704, 3.716, 6.32], [3.676, 7.601, 5.467], [1.979, 0.696, 6.339], [2.06, 9.664, 12.576], [5.978, 6.175, 12.32], [3.804, 6.419, 7.647], [4.608, 0.813, 9.28], [-0.169, 8.008, 16.602], [6.326, 1.891, 10.885], [8.884, 2.026, 6.316], [8.414, 7.812, 9.184], [9.402, 3.874, 8.226], [4.685, 5.792, 8.838], [0.396, 0.261, 6.191], [1.814, 3.703, 10.729], [8.608, 2.218, 19.557], [2.661, 4.949, 5.757], [9.754, 5.168, 9.131], [0.123, 4.007, 5.958], [0.07, 4.378, 13.187], [2.996, 3.788, 11.841], [5.684, 5.32, 15.822], [7.677, 7.24, 10.516], [7.172, 8.71, 6.639], [9.883, 5.445, 12.139], [3.98, 2.568, 11.449], [8.358, 9.813, 6.27], [4.127, 9.036, 6.146], [3.829, 6.07, 6.064], [2.122, 2.226, 5.763], [4.562, 6.561, 11.625], [4.84, 1.37, 10.791], [5.762, 9.239, 5.973], [9.524, 8.878, 9.615], [3.32, 3.825, 17.556], [6.934, 3.437, 19.8], [1.735, 5.83, 14.794], [3.433, 9.579, 23.65], [-0.069, 5.698, 25.13], [1.68, 1.742, 24.753], [3.384, 8.53, 19.726], [6.928, 4.335, 23.66], [5.188, 6.107, 21.143], [1.681, 6.994, 24.758], [8.671, 5.745, 23.178], [6.933, 8.142, 25.185], [8.668, 0.494, 23.167], [-0.07, 8.14, 25.181], [3.432, 9.858, 21.489], [-0.07, 4.332, 23.655], [6.873, 9.887, 21.469], [9.458, 8.014, 15.235], [6.85, 1.899, 21.271], [5.183, 8.464, 23.369], [3.406, 4.625, 21.487], [1.68, 5.744, 23.175], [-0.014, 4.59, 21.525], [-0.059, 8.659, 19.767], [6.928, 2.89, 25.182], [6.93, 9.581, 23.65], [8.677, 3.218, 23.366], [8.766, 6.047, 21.07], [8.68, 8.464, 23.366], [-0.071, 9.58, 23.652], [6.925, 0.448, 25.124], [5.043, 4.982, 19.474], [7.055, 8.588, 19.84], [6.714, 8.399, 17.793], [8.676, 1.744, 24.752], [5.179, 3.218, 23.369], [1.757, 0.728, 21.018], [5.182, 5.746, 23.176], [-0.014, 7.173, 21.289], [4.934, 10.065, 19.399], [-0.001, 3.308, 19.8], [6.719, 1.232, 17.315], [3.432, 0.445, 25.123], [1.682, 3.215, 23.363], [-0.069, 2.888, 25.176], [8.617, 0.826, 21.116], [5.178, 0.495, 23.165], [3.431, 8.139, 25.18], [6.923, 4.624, 21.441], [1.681, 8.465, 23.366], [3.746, 7.623, 17.73], [5.182, 6.994, 24.763], [5.265, 7.576, 19.768], [3.452, 3.497, 19.762], [5.178, 1.74, 24.753], [8.729, 7.473, 19.56], [-0.003, 1.849, 21.188], [-0.078, 0.447, 25.123], [5.128, 0.803, 21.003], [1.623, 4.73, 19.444], [1.636, 6.01, 21.047], [9.145, 0.736, 15.513], [7.028, 7.121, 21.348], [1.816, 2.152, 19.312], [6.927, 5.698, 25.14], [8.679, 6.995, 24.762], [3.427, 2.887, 25.182], [3.431, 4.331, 23.657], [1.678, 0.492, 23.17], [1.599, 7.376, 19.323], [3.43, 5.697, 25.132], [3.336, 7.154, 21.23], [5.645, 6.453, 17.661], [-0.085, 9.851, 21.459], [3.431, 1.936, 21.211], [-0.234, 2.859, 17.728], [5.019, 0.871, 14.127], [1.724, 9.896, 19.508], [1.989, 2.234, 17.011], [2.089, 6.289, 17.245], [7.053, 0.658, 13.092], [2.574, 3.623, 13.373], [6.986, 4.206, 17.892], [10.036, 9.157, 17.695], [9.034, 4.642, 17.181], [8.92, 4.724, 19.526], [9.591, 2.405, 14.23], [8.046, 9.603, 14.402], [5.927, 9.804, 15.144], [0.823, 7.878, 13.88], [7.285, 8.331, 12.894], [3.884, 1.213, 16.246], [6.753, 4.562, 14.095], [1.38, 8.134, 16.076], [8.795, 0.856, 17.625], [-0.184, 6.474, 17.228], [5.32, 10.094, 17.176], [8.62, 10.074, 19.549], [4.441, 0.103, 11.838], [5.396, 3.072, 16.75], [8.449, 4.023, 15.247], [5.171, 2.396, 19.392]]}, "run_times": ["melt and quench of 2 cells with the learned potential PET-MAD, 64 runs (174 atoms): 2,222 to 5,512 s each on 4 vCPUs (AMD EPYC, Intel Xeon).", "r²SCAN relaxation, 128 runs (174 atoms): 111 to 937 s each on 16 vCPUs (AMD EPYC, Intel Xeon).", "HSE06 single point, 4 runs (174 atoms): 446 to 554 s each on 16 vCPUs (AMD EPYC)."]}